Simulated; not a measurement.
{"series": "recombinative desorption, as the site changes (reaction: H* + H* → H₂(g); crystal: Si; face: (001)-2×1; cover of the other sites: none; a guest atom: with one Ga atom just under the site)", "what_changes": "the site", "about": "These values are gathered from the members' own records, and the series may have further members that aren't given here. A pair of members is compared in the methods that have both. The methods disagree on it if two put it in opposite orders, each by more than any stated margin, and it's otherwise too close to tell if one is within that margin. Signs are counted likewise. A percentage is null where the mean size is within the margin. Agreement between methods doesn't show that they're right.", "quantities": [{"quantity": "the barrier from the lowest earlier minimum on the surface to the saddle, in eV", "methods_and_checks": ["Plane-wave PAW DFT on slabs in the DFT code, with no zero-point terms. A learned potential proposed the structures, r²SCAN+rVV10 converged them, and any other method is a single point on those. This sort of step missed our check against measurements. Against 6 measured barriers to the desorption of H₂ from Si, Ge and diamond, and of HCl and HBr from Ge, with zero-point terms added and the lowest of our mechanisms for each, r²SCAN+rVV10 was off by 0.33 eV on average (15% of their mean size), and too high in 4. On the same structures the error was 0.34 eV (15%) in HSE06-D3(BJ), 0.43 eV (19%) in rev-vdW-DF2, 0.49 eV (21%) in RPBE. Of 8 differences over 0.3 eV between those cases, r²SCAN+rVV10 had the right sign in 8, and was off by 0.63 eV (39%) on average. Most of the references rest on desorption peaks with an assumed prefactor, and are uncertain by about 15%. The largest misses, on diamond, are each for one mechanism. RPBE has no dispersion term, so can put a state that dispersion binds, as it does a large adsorbed molecule, far too high. The methods' agreement is therefore also counted without it."], "members": [{"member": "at neighbouring atoms of two dimers in one row (Si–H and Si–H)", "note": "Its own record lists a doubt. In one of its states a bare dimer is flat, and the methods disagree on what that costs.", "r²SCAN+rVV10": 2.17, "HSE06-D3(BJ)": 2.12, "rev-vdW-DF2": 1.91, "RPBE": 1.96}, {"member": "at the two atoms of one dimer (Si–H and Si–H)", "r²SCAN+rVV10": 2.53, "HSE06-D3(BJ)": 2.51, "rev-vdW-DF2": 2.36, "RPBE": 2.36}], "agreement": {"margin": 0.03, "all methods but RPBE": {"on_each_member's_sign": {"agree": 2, "disagree": 0}, "on_each_pair's_order": {"agree": 1, "disagree": 0}}, "all methods": {"on_each_member's_sign": {"agree": 2, "disagree": 0}, "on_each_pair's_order": {"agree": 1, "disagree": 0}}, "HSE06-D3(BJ) against r²SCAN+rVV10": {"on_each_member's_sign": {"agree": 2, "disagree": 0}, "on_each_pair's_order": {"agree": 1, "disagree": 0}, "mean_difference": -0.035, "mean_absolute_difference_as_percent_of_the_mean_size": 1.5, "mean_absolute_difference_in_changes_between_members_as_percent_of_their_mean_size": 8.3}, "rev-vdW-DF2 against r²SCAN+rVV10": {"on_each_member's_sign": {"agree": 2, "disagree": 0}, "on_each_pair's_order": {"agree": 1, "disagree": 0}, "mean_difference": -0.215, "mean_absolute_difference_as_percent_of_the_mean_size": 9.1, "mean_absolute_difference_in_changes_between_members_as_percent_of_their_mean_size": 25.0}, "RPBE against r²SCAN+rVV10": {"on_each_member's_sign": {"agree": 2, "disagree": 0}, "on_each_pair's_order": {"agree": 1, "disagree": 0}, "mean_difference": -0.19, "mean_absolute_difference_as_percent_of_the_mean_size": 8.1, "mean_absolute_difference_in_changes_between_members_as_percent_of_their_mean_size": 11.1}}}, {"quantity": "the largest rise on the whole way from the reactants to the products, any desorption included, in eV", "methods_and_checks": ["Plane-wave PAW DFT on slabs in the DFT code, with no zero-point terms. A learned potential proposed the structures, r²SCAN+rVV10 converged them, and any other method is a single point on those. This sort of step missed our check against measurements. Against 6 measured barriers to the desorption of H₂ from Si, Ge and diamond, and of HCl and HBr from Ge, with zero-point terms added and the lowest of our mechanisms for each, r²SCAN+rVV10 was off by 0.33 eV on average (15% of their mean size), and too high in 4. On the same structures the error was 0.34 eV (15%) in HSE06-D3(BJ), 0.43 eV (19%) in rev-vdW-DF2, 0.49 eV (21%) in RPBE. Of 8 differences over 0.3 eV between those cases, r²SCAN+rVV10 had the right sign in 8, and was off by 0.63 eV (39%) on average. Most of the references rest on desorption peaks with an assumed prefactor, and are uncertain by about 15%. The largest misses, on diamond, are each for one mechanism. RPBE has no dispersion term, so can put a state that dispersion binds, as it does a large adsorbed molecule, far too high. The methods' agreement is therefore also counted without it."], "members": [{"member": "at neighbouring atoms of two dimers in one row (Si–H and Si–H)", "note": "Its own record lists a doubt. In one of its states a bare dimer is flat, and the methods disagree on what that costs.", "r²SCAN+rVV10": 2.17, "HSE06-D3(BJ)": 2.12, "rev-vdW-DF2": 1.91, "RPBE": 1.96}, {"member": "at the two atoms of one dimer (Si–H and Si–H)", "r²SCAN+rVV10": 2.53, "HSE06-D3(BJ)": 2.51, "rev-vdW-DF2": 2.36, "RPBE": 2.36}], "agreement": {"margin": 0.03, "all methods but RPBE": {"on_each_member's_sign": {"agree": 2, "disagree": 0}, "on_each_pair's_order": {"agree": 1, "disagree": 0}}, "all methods": {"on_each_member's_sign": {"agree": 2, "disagree": 0}, "on_each_pair's_order": {"agree": 1, "disagree": 0}}, "HSE06-D3(BJ) against r²SCAN+rVV10": {"on_each_member's_sign": {"agree": 2, "disagree": 0}, "on_each_pair's_order": {"agree": 1, "disagree": 0}, "mean_difference": -0.035, "mean_absolute_difference_as_percent_of_the_mean_size": 1.5, "mean_absolute_difference_in_changes_between_members_as_percent_of_their_mean_size": 8.3}, "rev-vdW-DF2 against r²SCAN+rVV10": {"on_each_member's_sign": {"agree": 2, "disagree": 0}, "on_each_pair's_order": {"agree": 1, "disagree": 0}, "mean_difference": -0.215, "mean_absolute_difference_as_percent_of_the_mean_size": 9.1, "mean_absolute_difference_in_changes_between_members_as_percent_of_their_mean_size": 25.0}, "RPBE against r²SCAN+rVV10": {"on_each_member's_sign": {"agree": 2, "disagree": 0}, "on_each_pair's_order": {"agree": 1, "disagree": 0}, "mean_difference": -0.19, "mean_absolute_difference_as_percent_of_the_mean_size": 8.1, "mean_absolute_difference_in_changes_between_members_as_percent_of_their_mean_size": 11.1}}}, {"quantity": "the reaction energy, in eV", "methods_and_checks": ["Plane-wave PAW DFT on slabs in the DFT code, with no zero-point terms. A learned potential proposed the structures, r²SCAN+rVV10 converged them, and any other method is a single point on those. This sort of step missed our check against measurements. Against 6 measured barriers to the desorption of H₂ from Si, Ge and diamond, and of HCl and HBr from Ge, with zero-point terms added and the lowest of our mechanisms for each, r²SCAN+rVV10 was off by 0.33 eV on average (15% of their mean size), and too high in 4. On the same structures the error was 0.34 eV (15%) in HSE06-D3(BJ), 0.43 eV (19%) in rev-vdW-DF2, 0.49 eV (21%) in RPBE. Of 8 differences over 0.3 eV between those cases, r²SCAN+rVV10 had the right sign in 8, and was off by 0.63 eV (39%) on average. Most of the references rest on desorption peaks with an assumed prefactor, and are uncertain by about 15%. The largest misses, on diamond, are each for one mechanism. RPBE has no dispersion term, so can put a state that dispersion binds, as it does a large adsorbed molecule, far too high. The methods' agreement is therefore also counted without it."], "members": [{"member": "at neighbouring atoms of two dimers in one row (Si–H and Si–H)", "note": "Its own record lists a doubt. In one of its states a bare dimer is flat, and the methods disagree on what that costs.", "r²SCAN+rVV10": 1.96, "HSE06-D3(BJ)": 1.86, "rev-vdW-DF2": 1.52, "RPBE": 1.39}, {"member": "at the two atoms of one dimer (Si–H and Si–H)", "r²SCAN+rVV10": 2.05, "HSE06-D3(BJ)": 2.05, "rev-vdW-DF2": 1.78, "RPBE": 1.63}], "agreement": {"margin": 0.03, "all methods but RPBE": {"on_each_member's_sign": {"agree": 2, "disagree": 0}, "on_each_pair's_order": {"agree": 1, "disagree": 0}}, "all methods": {"on_each_member's_sign": {"agree": 2, "disagree": 0}, "on_each_pair's_order": {"agree": 1, "disagree": 0}}, "HSE06-D3(BJ) against r²SCAN+rVV10": {"on_each_member's_sign": {"agree": 2, "disagree": 0}, "on_each_pair's_order": {"agree": 1, "disagree": 0}, "mean_difference": -0.05, "mean_absolute_difference_as_percent_of_the_mean_size": 2.5, "mean_absolute_difference_in_changes_between_members_as_percent_of_their_mean_size": 111.1}, "rev-vdW-DF2 against r²SCAN+rVV10": {"on_each_member's_sign": {"agree": 2, "disagree": 0}, "on_each_pair's_order": {"agree": 1, "disagree": 0}, "mean_difference": -0.355, "mean_absolute_difference_as_percent_of_the_mean_size": 17.7, "mean_absolute_difference_in_changes_between_members_as_percent_of_their_mean_size": 188.9}, "RPBE against r²SCAN+rVV10": {"on_each_member's_sign": {"agree": 2, "disagree": 0}, "on_each_pair's_order": {"agree": 1, "disagree": 0}, "mean_difference": -0.495, "mean_absolute_difference_as_percent_of_the_mean_size": 24.7, "mean_absolute_difference_in_changes_between_members_as_percent_of_their_mean_size": 166.7}}}]}